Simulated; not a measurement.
{"material": "amorphous Al₀.₇Mg₀.₃O₀.₉₈N₀.₂₅ on GaN", "family": "amorphous insulators on GaN and silicon carbide", "design": {"channel": "GaN", "host": "Al", "guest": "Mg", "share": 0.3, "nitrogen": 0.2}, "what": "one cell of amorphous Al₀.₇Mg₀.₃O₀.₉₈N₀.₂₅", "formula": "Al40Mg17N14O56", "method": "Quenched from the melt with the learned potential PET-MAD, which also gave the vibrations, and relaxed with its cell in r²SCAN (our DFT code). The gap with vibrations is from one snapshot, so its difference from the gap at rest is noisy. A gap is at Γ. It passes over one filled level for every 20 anions, and up to as many empty ones that are spread over fewer than ten atoms. The optical permittivity is from r²SCAN in VASP.", "check_against_measurements": {"summary": "Barriers for holes were compared with 18 photoemission values from three groups, mostly of simple oxides on GaN. A change of insulator within one group's values was 0.63 eV off, against 1.03 eV for predicting no change, but among the metal oxides alone it was hardly better than predicting no change. Barriers for electrons failed the same check (1.6 eV off, no better than no change), and oxynitrides, the interface's own dipole and the other properties are unchecked.", "properties": {"barrier for holes": {"bar": "missed, with an error in a change of 0.63 eV, where 0.5 was allowed and predicting no change gives 1.03", "least_change_taken_as_resolved": "0.65 eV"}}, "failed": {"barrier for electrons": "an error in a change of 1.63 eV, against a bar of 0.50 and 1.60 for predicting no change"}}, "known_limit": "Against 12 measured cases on GaN and SiC, ten of this method's conduction edges were within about 0.8 eV, as often high as low. MgO's was about 3 eV too low, and that of an oxide of Al and Ti 1.5 eV too high. So a change in the barrier for electrons between insulators was no better than predicting none.", "caveats": ["By our own rule, a cell is partly crystallised if its cations' strongest Bragg peak is over half a perfect crystal's. Glassy ones have 0.15 to 0.4 of it, and some lie between.", "The hybrid's gaps of these glasses can miss those of real films by about 2 eV either way. Silica's is 9.9 eV against a measured 8.9 (Afanas'ev and Stesmans, 2000), and MgO's barriers on GaN are 2.3 eV for holes and 0.1 for electrons, against a measured 1.2 and 2.8 (Supardan and colleagues, 2019)."], "quench_ps": 13.8, "partly_crystallised": false, "gap_ev": {"r2scan": 3.339, "hse06": 4.175, "dielectric_dependent_pbe0": 5.675, "dielectric_dependent_pbe0_with_vibrations": 5.588}, "cations": {"Al": {"anions_around": 4.025, "median_bond_angstrom": 1.807}, "Mg": {"anions_around": 4.353, "median_bond_angstrom": 2.067}}, "largest_force_left_ev_angstrom": 0.02, "structure_from_learned_potential": {"lattice_angstrom": [[11.544, 0.0, 0.0], [0.0, 11.544, 0.0], [0.0, 0.0, 11.544]], "sites_fractional": [["O", 0.7905, 0.148, 0.9545], ["O", 0.186, 0.7186, 0.3339], ["Al", 0.7888, 0.6313, 0.4649], ["O", 0.5211, 0.5327, 0.3715], ["O", 0.5296, 0.5632, 0.764], ["Al", 0.8546, 0.8324, 0.0994], ["O", 0.8263, 0.2651, 0.1609], ["Mg", 0.2167, 0.5941, 1.0], ["N", 0.6936, 0.9559, 0.5577], ["Al", 0.3957, 0.9945, 0.6178], ["N", 0.7367, 0.5126, 0.2041], ["Al", 0.9282, 0.4153, 0.3925], ["O", 0.5234, 0.0793, 0.8674], ["Al", 0.9902, 0.779, 0.5967], ["O", 0.6993, 0.9377, 0.8196], ["Al", 0.5462, 0.9344, 0.8304], ["O", 0.7324, 0.2724, 0.762], ["Al", 0.146, 0.6184, 0.7751], ["Al", 0.4555, 0.3092, 0.2627], ["O", 0.0321, 0.8559, 0.4661], ["Al", 0.1048, 0.3436, 0.7834], ["Al", 0.7937, 0.6215, 0.71], ["Al", 0.0319, 0.973, 0.0993], ["Al", 0.1559, 0.2075, 0.0062], ["O", 0.9879, 0.388, 0.5285], ["O", 0.3922, 0.3154, 0.4104], ["Al", 0.1552, 0.5705, 0.3075], ["Mg", 0.6277, 0.4199, 0.7518], ["N", 0.9508, 0.3556, 0.8275], ["Mg", 0.3882, 0.4771, 0.4748], ["Al", 0.5981, 0.0889, 0.5265], ["O", 0.1253, 0.4805, 0.7163], ["O", 0.9762, 0.8459, 0.1988], ["Mg", 0.3373, 0.0385, 0.1593], ["O", 0.8979, 0.8832, 0.6741], ["N", 0.4494, 0.0503, 0.4753], ["O", 0.0792, 0.0785, 0.9755], ["O", 0.9065, 0.0966, 0.7847], ["Al", 0.7403, 0.8776, 0.6878], ["Al", 0.6132, 0.9727, 0.1704], ["N", 0.9987, 0.5055, 0.2802], ["Mg", 0.182, 0.9557, 0.4345], ["Mg", 0.4206, 0.2764, 0.6647], ["N", 0.298, 0.6243, 0.8305], ["Al", 0.1968, 0.8719, 0.7074], ["Al", 0.5394, 0.6851, 0.3481], ["N", 0.4989, 0.3139, 0.8321], ["O", 0.3479, 0.4217, 0.6351], ["O", 0.9356, 0.9053, 0.9961], ["O", 0.075, 0.5852, 0.9114], ["N", 0.2669, 0.8944, 0.8481], ["O", 0.9296, 0.4641, 0.055], ["Mg", 0.875, 0.3866, 0.6608], ["Al", 0.6523, 0.4611, 0.3296], ["Mg", 0.0367, 0.2174, 0.4831], ["O", 0.2008, 0.291, 0.8896], ["O", 0.5876, 0.9287, 0.3183], ["O", 0.4749, 0.9376, 0.1134], ["O", 0.6187, 0.5888, 0.9769], ["Mg", 0.1654, 0.4229, 0.5673], ["N", 0.199, 0.1316, 0.4666], ["Mg", 0.5194, 0.7471, 0.5853], ["O", 0.5071, 0.7949, 0.9083], ["Al", 0.3828, 0.5525, 0.715], ["Al", 0.6881, 0.8676, 0.4206], ["Mg", 0.7202, 0.2068, 0.2941], ["O", 0.8763, 0.6722, 0.5865], ["Al", 0.9434, 0.8334, 0.3446], ["Mg", 0.8327, 0.9957, 0.9053], ["N", 0.2028, 0.5218, 0.1591], ["Al", 0.4712, 0.7872, 0.0841], ["O", 0.4484, 0.4045, 0.1411], ["O", 0.7213, 0.8996, 0.1001], ["O", 0.392, 0.6357, 0.5857], ["O", 0.824, 0.927, 0.3727], ["O", 0.0788, 0.2872, 0.1199], ["N", 0.6573, 0.7169, 0.4544], ["O", 0.7842, 0.4799, 0.4211], ["Mg", 0.3848, 0.5622, 0.1605], ["O", 0.2903, 0.1176, 0.01], ["Al", 0.3436, 0.1661, 0.4041], ["Al", 0.7935, 0.4078, 0.1037], ["Al", 0.967, 0.0233, 0.6749], ["Al", 0.8137, 0.038, 0.4808], ["O", 0.1264, 0.2588, 0.6555], ["N", 0.3299, 0.7236, 0.0601], ["O", 0.5607, 0.1764, 0.6425], ["Al", 0.1974, 0.1294, 0.6264], ["Al", 0.5988, 0.1945, 0.7908], ["O", 0.9422, 0.2681, 0.3461], ["Al", 0.5919, 0.6692, 0.8511], ["O", 0.6827, 0.3466, 0.0198], ["O", 0.6052, 0.3217, 0.3031], ["Al", 0.9473, 0.5026, 0.9027], ["O", 0.1163, 0.0073, 0.6832], ["O", 0.82, 0.6871, 0.1106], ["O", 0.1828, 0.9305, 0.098], ["Al", 0.6709, 0.6299, 0.1151], ["Al", 0.0669, 0.4434, 0.1438], ["O", 0.3035, 0.9387, 0.3013], ["Al", 0.438, 0.9259, 0.3729], ["O", 0.4365, 0.7793, 0.4184], ["N", 0.1189, 0.7374, 0.672], ["Mg", 0.2667, 0.7081, 0.4937], ["O", 0.9908, 0.0721, 0.2041], ["O", 0.6832, 0.7317, 0.728], ["Mg", 0.2357, 0.8055, 0.1987], ["O", 0.2811, 0.8961, 0.5755], ["Al", 0.8562, 0.2278, 0.8407], ["Mg", 0.3783, 0.1867, 0.8808], ["Mg", 0.5279, 0.4068, 0.9873], ["O", 0.2223, 0.5197, 0.4375], ["Al", 0.8754, 0.5985, 0.2278], ["O", 0.7147, 0.1452, 0.4421], ["O", 0.8747, 0.6946, 0.3504], ["Al", 0.7141, 0.2043, 0.0638], ["Al", 0.2082, 0.989, 0.9573], ["O", 0.3873, 0.1694, 0.2526], ["O", 0.6442, 0.1211, 0.1655], ["O", 0.937, 0.0925, 0.5431], ["Al", 0.3365, 0.7618, 0.9006], ["O", 0.3347, 0.1211, 0.695], ["N", 0.5448, 0.6931, 0.1882], ["O", 0.847, 0.5963, 0.8438], ["O", 0.4917, 0.8976, 0.6901], ["O", 0.7442, 0.4928, 0.6532], ["Al", 0.9689, 0.2155, 0.206]]}, "structure_after_r2scan": {"lattice_angstrom": [[11.473, -0.106, 0.04], [-0.106, 11.564, 0.041], [0.04, 0.041, 11.583]], "sites_fractional": [["O", 0.7957, 0.1477, 0.9569], ["O", 0.1846, 0.7164, 0.3319], ["Al", 0.7867, 0.6281, 0.4689], ["O", 0.5209, 0.5322, 0.3725], ["O", 0.5291, 0.5675, 0.7618], ["Al", 0.8552, 0.8313, 0.101], ["O", 0.8242, 0.264, 0.1645], ["Mg", 0.2154, 0.5952, 0.9998], ["N", 0.6948, 0.9558, 0.5572], ["Al", 0.3965, 0.9953, 0.6182], ["N", 0.7332, 0.5109, 0.2032], ["Al", 0.9278, 0.4135, 0.3927], ["O", 0.5251, 0.0816, 0.8656], ["Al", 0.9906, 0.7804, 0.5982], ["O", 0.7001, 0.9395, 0.8192], ["Al", 0.5464, 0.9371, 0.83], ["O", 0.736, 0.2759, 0.7625], ["Al", 0.1461, 0.6197, 0.7758], ["Al", 0.4516, 0.3108, 0.2628], ["O", 0.0334, 0.8543, 0.4663], ["Al", 0.1077, 0.3445, 0.7822], ["Al", 0.7938, 0.6216, 0.7106], ["Al", 0.0322, 0.974, 0.0989], ["Al", 0.1571, 0.2087, 0.0054], ["O", 0.9851, 0.3879, 0.5295], ["O", 0.3897, 0.3163, 0.4105], ["Al", 0.1537, 0.5688, 0.3061], ["Mg", 0.6271, 0.4253, 0.7523], ["N", 0.9539, 0.355, 0.8268], ["Mg", 0.3869, 0.4773, 0.475], ["Al", 0.601, 0.0889, 0.5268], ["O", 0.1297, 0.4822, 0.7157], ["O", 0.9773, 0.8455, 0.1995], ["Mg", 0.3377, 0.039, 0.1597], ["O", 0.8983, 0.8839, 0.674], ["N", 0.4513, 0.0504, 0.4747], ["O", 0.0808, 0.0786, 0.9751], ["O", 0.9062, 0.0978, 0.7825], ["Al", 0.7405, 0.879, 0.6887], ["Al", 0.6138, 0.9695, 0.171], ["N", 0.9966, 0.5048, 0.2782], ["Mg", 0.1825, 0.9566, 0.4368], ["Mg", 0.4239, 0.2779, 0.6618], ["N", 0.2986, 0.6272, 0.8307], ["Al", 0.1966, 0.8733, 0.7101], ["Al", 0.539, 0.6848, 0.3485], ["N", 0.5005, 0.3157, 0.8294], ["O", 0.3505, 0.4221, 0.6354], ["O", 0.9365, 0.9041, 0.9963], ["O", 0.0733, 0.585, 0.9108], ["N", 0.2683, 0.8965, 0.8496], ["O", 0.929, 0.4601, 0.0545], ["Mg", 0.8701, 0.3854, 0.6626], ["Al", 0.6504, 0.4592, 0.3302], ["Mg", 0.04, 0.218, 0.482], ["O", 0.2031, 0.2917, 0.8879], ["O", 0.5893, 0.927, 0.3192], ["O", 0.4746, 0.9361, 0.1148], ["O", 0.6143, 0.5887, 0.9771], ["Mg", 0.1632, 0.4243, 0.5666], ["N", 0.1996, 0.1312, 0.4682], ["Mg", 0.5175, 0.7471, 0.5849], ["O", 0.5083, 0.7966, 0.9085], ["Al", 0.3809, 0.5538, 0.7148], ["Al", 0.6889, 0.8668, 0.422], ["Mg", 0.7113, 0.2039, 0.2925], ["O", 0.877, 0.6726, 0.5873], ["Al", 0.9446, 0.8308, 0.3454], ["Mg", 0.8345, 0.9957, 0.906], ["N", 0.2023, 0.5213, 0.1585], ["Al", 0.4708, 0.7869, 0.0851], ["O", 0.4472, 0.4056, 0.1409], ["O", 0.7217, 0.8975, 0.1008], ["O", 0.388, 0.6365, 0.5853], ["O", 0.8268, 0.9252, 0.3733], ["O", 0.0791, 0.2868, 0.1179], ["N", 0.6562, 0.7162, 0.4562], ["O", 0.7831, 0.478, 0.4195], ["Mg", 0.384, 0.5623, 0.1594], ["O", 0.2924, 0.1206, 0.0102], ["Al", 0.3442, 0.1655, 0.4052], ["Al", 0.7915, 0.4061, 0.1055], ["Al", 0.9676, 0.0242, 0.6746], ["Al", 0.817, 0.0375, 0.4783], ["O", 0.1284, 0.2603, 0.6547], ["N", 0.3284, 0.7246, 0.0595], ["O", 0.5648, 0.1786, 0.6402], ["Al", 0.1982, 0.1311, 0.6268], ["Al", 0.5998, 0.198, 0.7882], ["O", 0.9505, 0.2691, 0.345], ["Al", 0.5904, 0.6713, 0.852], ["O", 0.6817, 0.3429, 0.0211], ["O", 0.6012, 0.3204, 0.3043], ["Al", 0.9465, 0.4984, 0.9026], ["O", 0.1171, 0.0082, 0.686], ["O", 0.8197, 0.6859, 0.1123], ["O", 0.1838, 0.9334, 0.0992], ["Al", 0.6686, 0.6277, 0.1147], ["Al", 0.0651, 0.4424, 0.1429], ["O", 0.3034, 0.9383, 0.3028], ["Al", 0.4381, 0.9257, 0.3732], ["O", 0.4345, 0.7782, 0.4167], ["N", 0.1167, 0.7396, 0.6764], ["Mg", 0.2673, 0.7088, 0.4894], ["O", 0.9869, 0.072, 0.2012], ["O", 0.6872, 0.7326, 0.7329], ["Mg", 0.2336, 0.8053, 0.1974], ["O", 0.2808, 0.8972, 0.5771], ["Al", 0.8587, 0.2273, 0.8406], ["Mg", 0.3786, 0.188, 0.8776], ["Mg", 0.5283, 0.4056, 0.9871], ["O", 0.2212, 0.5185, 0.4355], ["Al", 0.8727, 0.5975, 0.2305], ["O", 0.7192, 0.1449, 0.4407], ["O", 0.8737, 0.692, 0.3523], ["Al", 0.7155, 0.2017, 0.0637], ["Al", 0.2103, 0.9908, 0.9578], ["O", 0.3855, 0.1698, 0.2535], ["O", 0.6416, 0.118, 0.1639], ["O", 0.9401, 0.0916, 0.5423], ["Al", 0.3366, 0.7642, 0.9012], ["O", 0.3364, 0.122, 0.6933], ["N", 0.5428, 0.6914, 0.1885], ["O", 0.8413, 0.585, 0.8436], ["O", 0.492, 0.8991, 0.6906], ["O", 0.7424, 0.4959, 0.6475], ["Al", 0.9682, 0.2149, 0.2057]]}, "run_times": ["r²SCAN and HSE06 on the channel's crystal in our DFT code (4 atoms): 11 s on 16 vCPUs (Intel Xeon).", "melt, quench and vibrations of the glass with PET-MAD, 6 runs (127 atoms): 2,707 to 2,852 s each on 4 vCPUs (AMD EPYC).", "r²SCAN relaxation of the glass in our DFT code, 6 runs (127 atoms): 159 to 229 s each on 16 vCPUs (AMD EPYC, Intel Xeon).", "levels of the glass in our DFT code, once with HSE06 and twice with dielectric-dependent PBE0, 6 runs (127 atoms): 179 to 374 s each on 16 vCPUs (AMD EPYC).", "melt and quench of the insulator on the channel with PET-MAD, 10 runs (310 atoms): 842 to 1,916 s each on 16 vCPUs (AMD EPYC, Intel Xeon).", "r²SCAN relaxation of the stack in our DFT code, 10 runs (400 atoms): 292 to 769 s each on 16 vCPUs (AMD EPYC, Intel Xeon)."]}